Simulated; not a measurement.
{"title": "On Rh(111) with an adatom, one Rh atom takes 1 HCOO", "sort": "ligands on a metal's adatom", "process": "A model of a step in thermal atomic layer etching. Materials and reagents are varied systematically, so this pair needn't be a known or workable etch.", "surface": "Rh(111) with an adatom. The reacting atom is the added Rh. It starts with 3 Rh as neighbours.", "notation": "Each energy is that of its equation's right side less the left, so it's negative where energy is released. What isn't in square brackets is a gas.", "series": [{"series": "On metals with an adatom, a metal atom takes 1 HCOO", "what_changes": "the surface", "here": "Rh(111) with an adatom"}, {"series": "On a face-centred cubic metal's (111) face with an adatom, a metal atom takes 1 HCOO", "what_changes": "the metal", "here": "Rh"}, {"series": "On Rh(111) with an adatom, one Rh atom takes 1 of an anionic ligand", "what_changes": "the ligand", "here": "HCOO"}, {"series": "On Rh(111) with an adatom, one Rh atom takes one HCOO after another", "what_changes": "their number", "here": 1}], "method": {"slab": "The slab was cut from the crystal at r²SCAN+rVV10's lattice, with 3 atomic layers, of which the lowest is held at the bulk's places. One further atom sits where the crystal would go on. For this record DFT relaxed all but the 25 held atoms of the slab's 76 (Rh₇₆), in a periodic cell of 13.39 by 13.39 Å at 60° (1.55 nm²) that is 25 Å high.", "dft": "Plane-wave PAW DFT in our DFT code, with a cutoff of 570 eV (around which the plane waves fade out), a 3×3 mesh of k-points centred on Γ, Gaussian smearing of 0.1 eV and a dipole correction. Each gas is one molecule in a box, at the same cutoff. Structures were converged on r²SCAN+rVV10's own forces, to 0.03 eV/Å unless a doubt says otherwise, by our optimiser, in which a learned potential only chooses the next point. Each energy is then a single point with a search for lower electronic states, magnetic ones included. The values in rev-vdW-DF2 and RPBE are such single points on r²SCAN+rVV10's structures, and not those methods' own minima or saddles. RPBE has no dispersion term, so can put a state that dispersion binds, as it does a large adsorbed molecule, far too high.", "search": "Each changed surface was searched with the potential PET-MAD-S 1.6, learned from r²SCAN without spin, with D3(BJ) added, in 144 relaxations from random starts, short hot dynamics and ligands placed anew. The lowest forms were then annealed and ranked again by a second learned potential, for further starts. Only forms in which every ligand is whole and bonded to the reacting atom, and no other metal atom has moved by over 1.6 Å, were counted. Each ligand also had to be no more than 0.3 Å further from the adatom than from the terrace. Molecules' shapes and spins were searched with the learned potential OrbMol-v2. DFT relaxed the lowest one or few of each, and its own lowest is given. A lower form may exist.", "crystal": "The bulk crystal is Rh in the space group Fm-3m, relaxed in r²SCAN+rVV10, with a 21×21×21 mesh of k-points."}, "known_errors": ["This sort of step hasn't been checked against measurements on surfaces.", "A search with twice the effort and another seed led DFT to a form of one of the changed surfaces over 0.1 eV lower in 11 of 46 repeated cases (by up to 1.33 eV). Those repeats were made without any deeper search. On halides, slabs with 1.5 to 2.1 times the atoms changed 12 cases' energies by 0.076 eV on average (2.1% of their mean size), and by at most 0.22. VASP, on the same structures and where it found the same total moments, changed 26 cases' energies by 0.035 eV on average (1.3% of their mean size), and by at most 0.18. A finer k-mesh changed 24 cases' energies by 0.007 eV on average (0.2% of their mean size), and by at most 0.08.", "Molecules and crystals passed our check of the changes between like cases, against measured or tabulated enthalpies, which include the vibrations that these energies lack. r²SCAN+rVV10's mean errors, with their shares of the enthalpies' mean size, were 0.17 eV (5%) for 19 sublimations of halides, 0.10 eV (9%) for 13 gaseous dimers and adducts, 0.31 eV (33%) for 9 gas reactions that each exchange two to four F for Cl (half of it from InF₃ alone) and 0.33 eV (35%) for 4 reactions that form gaseous acetylacetonates. In the first two groups its values mostly lie above the enthalpies. On r²SCAN+rVV10's structures the four shares were 4, 8, 50 and 52% in HSE06-D3(BJ); 11, 10, 39 and 46% in rev-vdW-DF2; 43, 42, 41 and 53% in RPBE; 4, 5, 35 and 24% in ωB97M-V.", "Energies are electronic ones, extrapolated to no smearing, with no zero-point, thermal or entropy terms and no spin–orbit coupling. They hold for this slab and coverage, and the slab's size wasn't varied for this case.", "These are differences between minima. No barrier was calculated, nor any decomposition of the ligands, and each gas is the one written molecule, though some would condense or form larger ones."], "doubts": ["Some of these results are doubtful; see the notes after them."], "values": [{"quantity": "energy to take up the last ligand from its acid", "definition": "[the starting surface] + HCOOH → [the surface with 1 HCOO on its Rh atom] + 0.5 H₂", "eV": {"r²SCAN+rVV10": -1.41, "rev-vdW-DF2": -1.24, "RPBE": -0.55}, "agreement": "The 2 methods with dispersion agree on the sign, and span 0.17 eV, or 12% of r²SCAN+rVV10's value. RPBE, without dispersion, has the same sign as r²SCAN+rVV10."}, {"quantity": "energy for the atom to leave with its ligands", "definition": "[the surface with 1 HCOO on its Rh atom] → [the surface without its Rh atom] + Rh(HCOO)", "eV": {"r²SCAN+rVV10": 4.47, "rev-vdW-DF2": 4.55, "RPBE": 3.31}, "agreement": "The 2 methods with dispersion agree on the sign, and span 0.08 eV, or 2% of r²SCAN+rVV10's value. RPBE, without dispersion, has the same sign as r²SCAN+rVV10."}, {"quantity": "energy of the whole removal from this site", "definition": "[the starting surface] + HCOOH → [the surface without its Rh atom] + Rh(HCOO) + 0.5 H₂", "eV": {"r²SCAN+rVV10": 3.07, "rev-vdW-DF2": 3.31, "RPBE": 2.76}, "agreement": "The 2 methods with dispersion agree on the sign, and span 0.24 eV, or 8% of r²SCAN+rVV10's value. RPBE, without dispersion, has the same sign as r²SCAN+rVV10."}, {"quantity": "energy of the whole removal from the bulk crystal", "definition": "[one Rh atom's share of the bulk crystal] + HCOOH → Rh(HCOO) + 0.5 H₂", "eV": {"r²SCAN+rVV10": 4.65, "rev-vdW-DF2": 4.93, "RPBE": 4.05}, "agreement": "The 2 methods with dispersion agree on the sign, and span 0.28 eV, or 6% of r²SCAN+rVV10's value. RPBE, without dispersion, has the same sign as r²SCAN+rVV10."}], "notes": ["In rev-vdW-DF2 the atoms' moments differ much from r²SCAN+rVV10's in the starting surface and the surface with 1 HCOO on its Rh atom.", "In RPBE the atoms' moments differ much from r²SCAN+rVV10's in the starting surface and the surface with 1 HCOO on its Rh atom."], "states": {"about": "All of these are r²SCAN+rVV10's, unless a key names another method. An atom's number is its place in the cell, and a bonded neighbour is any atom within about 1.3 times the sum of the covalent radii. Atoms' moments are Hirshfeld's. Where a molecule has no bound empty level, its LUMO is a state of its box. A d band's centre is taken from 10 eV below the Fermi level to 5 eV above. The dipole is the whole cell's, and is positive where its positive end is on top. Numbers differ from state to state. Positions are those of the reacting atom, its ligands and their bonded neighbours, or of the atoms around a vacancy, with the vacuum along +z.", "each": [{"state": "the starting surface", "formula": "Rh₇₆", "bonded_neighbours_Å": {"Rh76": "Rh63 2.48, Rh64 2.48, Rh68 2.48"}, "bonds_that_tie_it_to_the_surface_Å": {"Rh76": [2.48, 2.48, 2.48]}, "bader_charges_e": {"Rh76": 0.04}, "moments_muB": {"cell": 1.03, "Rh76": 1.15}, "work_function_eV": 4.85, "d_band_centres_from_the_fermi_level_eV": {"Rh76": -1.54}, "cell's_moment_by_method_muB": {"r²SCAN+rVV10": 1.0, "rev-vdW-DF2": 0.0, "RPBE": 0.5}, "dipole_e_Å": 0.24, "positions_Å": "Rh63 8.00 4.62 10.31; Rh64 10.75 4.62 10.31; Rh68 9.38 7.00 10.31; Rh76 9.37 5.41 12.22"}, {"state": "the surface with 1 HCOO on its Rh atom", "formula": "Rh₇₆CHO₂", "other_starts_relaxed_by_dft_lie_higher_by_eV": [0.2, 0.21, 0.49, 0.49], "bonded_neighbours_Å": {"Rh76": "O79 2.03, Rh59 2.42, Rh63 2.42, Rh64 2.49"}, "bonds_that_tie_it_to_the_surface_Å": {"Rh76": [2.42, 2.42, 2.49]}, "ligands'_bonds_to_metal_atoms_Å": ["HCOO: O77–Rh58 2.11, O79–Rh76 2.03"], "rise_from_its_starting_place_Å": -0.12, "bader_charges_e": {"Rh76": 0.28, "O77": -1.2, "O79": -1.18, "sum over the ligands": -0.59}, "moments_muB": {"cell": 3.91, "Rh76": 0.64, "O77": 0.0, "O79": 0.02}, "work_function_eV": 4.93, "d_band_centres_from_the_fermi_level_eV": {"Rh76": -1.72}, "cell's_moment_by_method_muB": {"r²SCAN+rVV10": 3.9, "rev-vdW-DF2": 0.0, "RPBE": 0.0}, "dipole_e_Å": 0.19, "positions_Å": "Rh58 6.70 2.32 10.37; Rh59 9.39 2.23 10.28; Rh63 7.96 4.70 10.28; Rh64 10.81 4.69 10.32; Rh76 9.30 3.82 12.10; O77 6.41 2.15 12.45; C78 7.03 2.51 13.48; O79 8.12 3.13 13.60; H80 6.55 2.23 14.44"}, {"state": "HCOOH", "formula": "CH₂O₂", "bonded_neighbours_Å": {"H1": "O2 0.97"}, "bader_charges_e": {"H1": 0.59, "O4": -1.21}}, {"state": "H₂", "formula": "H₂", "bonded_neighbours_Å": {"H1": "H2 0.74"}, "bader_charges_e": {"H1": 0.0, "H2": 0.0}}, {"state": "the surface without its Rh atom", "formula": "Rh₇₅", "work_function_eV": 5.12, "dipole_e_Å": 0.0}, {"state": "Rh(HCOO)", "formula": "RhCHO₂", "other_starts_relaxed_by_dft_lie_higher_by_eV": [0.0, 0.37], "bonded_neighbours_Å": {"Rh1": "O4 2.19, O2 2.20, C3 2.51"}, "bader_charges_e": {"Rh1": 0.61, "O2": -1.18, "O4": -1.18}, "moments_muB": {"molecule": 2.0, "Rh1": 1.85}, "homo_lumo_gap_eV": {"r²SCAN+rVV10": 1.62}, "positions_Å": "Rh1 7.11 6.96 9.18; O2 8.41 8.68 8.77; C3 8.35 8.40 7.54; O4 7.67 7.42 7.11; H5 8.89 9.03 6.82"}]}, "notes_on_the_results": {"doubts": ["r²SCAN makes this metal's bare face weakly magnetic, where RPBE doesn't, so its energies can include a change of that magnetism.", "The program warned of the electronic state or energy of the surface with 1 HCOO on its Rh atom (unconfirmed state)."]}, "run_times": ["r²SCAN+rVV10 relaxation in our DFT code, with the learned potential PET-MAD choosing the steps, 6 runs (76 to 80 atoms): 5,436 to 10,356 s each on 32 vCPUs (AMD EPYC, Intel Xeon).", "r²SCAN+rVV10 single point in our DFT code, with a search for lower electronic states, 6 runs (76 to 80 atoms): 2,318 to 6,649 s each on 32 vCPUs (AMD EPYC, Intel Xeon).", "rev-vdW-DF2 single point in our DFT code, with a search for lower electronic states, 2 runs (76 to 80 atoms): 405 to 928 s each on 32 vCPUs (AMD EPYC, Intel Xeon).", "RPBE single point in our DFT code, with a search for lower electronic states, 2 runs (76 to 80 atoms): 619 to 623 s each on 32 vCPUs (Intel Xeon).", "search for low forms with the learned potential PET-MAD and D3(BJ), 2 runs (75 to 80 atoms): 748 to 1,383 s each on 16 vCPUs (AMD EPYC, Intel Xeon).", "anneals by molecular dynamics, and relaxations with a learned potential, and not DFT, 2 runs (75 to 80 atoms): 35 to 72 s each on one shared H100.", "search for a molecule's low forms with the learned potential OrbMol-v2, 3 runs (2 to 5 atoms): 11 to 44 s each on 8 vCPUs (AMD EPYC).", "r²SCAN+rVV10 relaxation of a molecule in our DFT code, with the learned potential OrbMol-v2 choosing the steps, 5 runs (2 to 5 atoms): 10 to 398 s each on 16 vCPUs (AMD EPYC).", "r²SCAN+rVV10 single point of a molecule in our DFT code, with a search for lower electronic states, 5 runs (2 to 5 atoms): 37 to 519 s each on 8 vCPUs (AMD EPYC).", "rev-vdW-DF2 single point of a molecule in our DFT code, with a search for lower electronic states, 3 runs (2 to 5 atoms): 16 to 85 s each on 8 vCPUs (AMD EPYC).", "RPBE single point of a molecule in our DFT code, with a search for lower electronic states, 3 runs (2 to 5 atoms): 8 to 40 s each on 8 vCPUs (AMD EPYC).", "r²SCAN+rVV10 relaxation in our DFT code, with the learned potential PET-MAD choosing the steps (75 atoms): 273 s on 16 vCPUs (AMD EPYC).", "r²SCAN+rVV10 single point in our DFT code, with a search for lower electronic states (75 atoms): 2,600 s on 16 vCPUs (AMD EPYC).", "rev-vdW-DF2 single point in our DFT code, with a search for lower electronic states (75 atoms): 638 s on 16 vCPUs (AMD EPYC).", "RPBE single point in our DFT code, with a search for lower electronic states (75 atoms): 964 s on 16 vCPUs (Intel Xeon).", "r²SCAN+rVV10 single point of the bulk crystal in our DFT code, with a search for lower electronic states (1 atoms): 11 s on 16 vCPUs (Intel Xeon).", "rev-vdW-DF2 single point of the bulk crystal in our DFT code, with a search for lower electronic states (1 atoms): 6 s on 16 vCPUs (AMD EPYC).", "RPBE single point of the bulk crystal in our DFT code, with a search for lower electronic states (1 atoms): 6 s on 16 vCPUs (AMD EPYC)."]}